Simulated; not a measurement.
{"formula": "KEuPSe4", "space_group": "P2_1/m", "property": "relaxed structure and ground state", "method": {"name": "LDA", "program": "dft", "in_general": "The crystal is relaxed with density functional theory in a plane-wave PAW code, using LDA, the local density approximation, with spin. DFT starts from a learned potential's guess (PET-MAD or PET-OMat) where that lies near the starting structure, and from the starting structure too where the guess goes far. A few collinear magnetic orders are tried wherever a moment survives, and the relaxation keeps the starting symmetry unless such an order lowers it. All this is at 0 K, for perfectly ordered crystals, without zero-point energy, spin–orbit coupling, a Hubbard U or long-range dispersion forces.", "caveats": ["The ground state's runs didn't search the filling of the open d or f shell, so a state of lower energy, perhaps with a gap, may have been missed.", "Its PAW files were made for PBE, and in tests two programs' LDA formation energies typically differed by 0.01 eV per atom, and by 0.02 in oxides."]}, "caution": "Some of these results are doubtful; see the notes after them.", "values": {"volume_Å3_per_atom": 26.33, "density_g_per_cm3": 4.85, "formation_energy_eV_per_atom": -0.985, "band_gap_eV": 0.0, "magnetic_order": "antiferromagnetic", "net_spin_moment_μB_per_formula_unit": 0.0, "largest_atomic_spin_moment_μB": 6.71}, "structure": {"cell": {"a": 6.567, "b": 6.715, "c": 8.793, "beta": 108.11}, "sites": [["K", "2e", 0.229, 0.25, 0.43], ["Eu", "2e", 0.2747, 0.25, 0.9527], ["P", "2e", 0.6992, 0.25, 0.8026], ["Se", "2e", 0.8795, 0.25, 0.0615], ["Se", "2e", 0.9072, 0.25, 0.6499], ["Se", "4f", 0.4832, 0.5111, 0.7578]], "relaxed_in": "LDA", "starting_structure": "a measured one from the Crystallography Open Database", "before_relaxation": {"space_group": "P2_1/m", "cell": {"a": 6.847, "b": 6.952, "c": 9.044, "beta": 107.68}, "sites": [["K", "2e", 0.2265, 0.25, 0.4305], ["Eu", "2e", 0.2713, 0.25, 0.9525], ["P", "2e", 0.6985, 0.25, 0.8037], ["Se", "2e", 0.8702, 0.25, 0.0529], ["Se", "2e", 0.9007, 0.25, 0.655], ["Se", "4f", 0.4951, 0.5018, 0.7558]]}}, "measured": ["Measured at 173 K: a = 6.847 Å, b = 6.952 Å, c = 9.044 Å and β = 107.68° (Aitken et al., Inorganic Chemistry, 2000; COD 4320829). The relaxed volume is 10.2% smaller. In the measured cell, the relaxed fractional coordinates put every atom within 0.11 Å of its measured place."], "notes_on_the_results": {"notes": ["Relaxed KEuPSe₄: space group P2_1/m, 14 atoms in the primitive cell, 26.33 Å³ per atom, 4.85 g/cm³", "Neighbours: K has 8 Se at 3.28 to 3.49 Å. Eu has 8 Se (6 at 2.99 to 3.06 and 2 at 3.50 Å) [1 more Se at 3.79 Å]. P has 4 Se (1 at 2.19, 2 at 2.21 and 1 at 2.22 Å). Se1 has 1 P at 2.22 Å, 3 Eu (1 at 3.03 and 2 at 3.50 Å) and 1 K at 3.34 Å. Se2 has 1 P at 2.19 Å, 1 Eu at 2.99 Å and 3 K (1 at 3.28 and 2 at 3.49 Å). Se3 has 1 P at 2.21 Å, 2 Eu at 3.01 and 3.06 Å and 2 K at 3.29 and 3.34 Å. The shortest Eu–P distance is 3.44 Å and K–P 3.74 Å.", "DFT ends in this structure both from the starting structure and from a learned potential's guess.", "Formation energy: −0.985 eV per atom, from bcc K (space group Im-3m), bcc Eu (space group Im-3m, antiferromagnetic in LDA), black P (space group Cmce; measured enthalpies usually start from red P or else from white P, which lies higher) and trigonal Se (space group P3_121).", "Magnetism: undecided, since the lowest states are too close to rank with confidence. One has a net moment of 6.9 μB per formula unit, and the results here are for another, which is antiferromagnetic, with no net moment. Spins are parallel out to 4.38 Å, and opposed in all of the Eu–Eu pairs at 5.18 Å and in all at 6.57 Å. The spins form (100) layers 2.8 to 3.4 Å apart, two up and two down. The pairs that Se bridges at over 140° are Eu–Se–Eu at 6.57 Å (149°), all opposed; and Eu–Se–Eu at 6.72 Å (147°), all parallel. The moments within atomic spheres, whose radii are about 0.4 of each atom's shortest bond and so grow with it, are Eu ±6.71 μB.", "This is the lowest state found from ten collinear starts. On the structure relaxed from parallel spins, rougher runs with fewer k-points give the states these energies in meV per Eu, by the share of Eu–Eu pairs that are opposed: this order (none at 4.38 Å, all at 5.18 Å, all at 6.57 Å, none at 6.72 Å and all at 8.35 Å), 0.0; parallel, 0; none at 4.38 Å, none at 5.18 Å, none at 6.57 Å, none at 6.72 Å and all at 8.35 Å, +0.1; none at 4.38 Å, all at 5.18 Å, all at 6.57 Å, none at 6.72 Å and none at 8.35 Å, +0.1; half at 4.38 Å, half at 5.18 Å, all at 6.57 Å, all at 6.72 Å and half at 8.35 Å, +1.5. With the full k-points, and relaxed only where that promised a gain, this state lies 0.6 meV per Eu below parallel spins. Relaxing this order promised next to no gain, so its structure is the one to which the parallel start relaxed. The list leaves out further states, from +1.0 up.", "Band gap (LDA): none, or under 0.05 eV, as the valence and conduction bands touch or nearly do. The density of states at the Fermi level, averaged over about 0.1 eV, is 0.50 per eV per atom. But LDA puts europium's filled 4f states too high, which often closes a gap. The electrons here nearly fill whole bands, so the real crystal may well be a semiconductor."], "on_the_method": {"caveats": ["The density of states at the Fermi level, averaged over about 0.1 eV, is 0.50 per eV per atom. But LDA puts europium's filled 4f states too high, which often closes a gap."]}}, "run_times": {"this_calculation": ["LDA single point, 4 runs (14 atoms, spin-polarised): from 27 s to 44 s (both of those: 90 k-points, light settings) on 4 vCPUs (AMD EPYC), summing to 2.2 min.", "LDA single point, 14 runs (spin-polarised): from 7 s (14 atoms, 96 k-points, light settings) to 49 s (14 atoms, 252 k-points) on 16 vCPUs, summing to 5.1 min.", "LDA relaxation, 2 runs (14 atoms, spin-polarised): 18 s (36 k-points, 6 steps) and 83 s (96 k-points, 8 steps) on 16 vCPUs (AMD EPYC).", "LDA single point with band energies (28 atoms, 120 k-points, bands at 110 k-points, spin-polarised): 2.4 min on 16 vCPUs (AMD EPYC).", "Together these used 2.6 vCPU-hours."]}}